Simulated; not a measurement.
{"formula": "CsTl2CeF6", "space_group": "P2_1/c", "property": "magnetic ground state among collinear orders", "method": {"name": "r²SCAN+U (U = 1 eV on Ce)", "program": "dft", "known_error": "On oxides and halides of Ce and uranium we have tested it on only two measured magnets, which are too few to give its error."}, "notes": ["The moments are spins alone, and a site's is that within a sphere whose radius is about 0.4 of its atom's shortest bond.", "The values with spin–orbit coupling rest on a further run, with no atom moved and the spins started along c. All the others leave it out. A small change in Ce's spin doesn't show that the coupling matters little.", "The electrons with a U may settle in several states, and this is the lowest that a search found in this cell. The moment on Ce is the spin alone, without the orbital moment, which opposes the spin and is usually larger.", "In our tests on UO₂, CeO₂ and CeF₃, the gap in r²SCAN+U was about 1 to 3 eV too narrow (against the measured gaps in Chen and Kaltsoyannis, J. Phys. Chem. C 126, 11426, 2022; Lukens et al., Chemical Science, 2023; and Itoh et al., Journal of Luminescence, 2009).", "With spin–orbit coupling a gap in r²SCAN+U is usually too narrow, so it needn't be nearer the real one than the gap without."], "caution": "Some of these results are doubtful; see the notes after them.", "structure": {"cell": {"a": 6.571, "b": 7.33, "c": 11.357, "beta": 123.46}, "sites": [["Cs", "2a", 0, 0, 0], ["Tl", "4e", 0.2197, 0.0368, 0.731], ["Ce", "2d", 0.5, 0, 0.5], ["F", "4e", 0.1634, 0.139, 0.4772], ["F", "4e", 0.2372, 0.7587, 0.3884], ["F", "4e", 0.4266, 0.104, 0.2878]], "relaxed_in": "r²SCAN+U (U = 1 eV on Ce)", "starting_structure": "a calculated one from the Alexandria database"}, "values": {"magnetic_order": "ferromagnetic", "kind_of_order_is_decided_in_this_method": false, "net_moment_μB_per_formula_unit": 1.0, "magnetisation_T": 0.051, "site_moments_μB": {"Ce": 0.93}, "with_spin_orbit": {"sizes_of_spin_moments_μB": {"Ce": 0.92}, "net_spin_moment_μB_per_formula_unit": 0.99}, "without_it_on_the_same_k_points": {"sizes_of_spin_moments_μB": {"Ce": 0.93}, "net_spin_moment_μB_per_formula_unit": 1.0}, "list_of_orders": [{"order": "spins opposed in none of the Ce–Ce pairs at 6.57 Å, all at 6.76 Å and none at 7.33 Å", "energy_meV_per_magnetic_atom": -0.2}, {"order": "spins opposed in all of the Ce–Ce pairs at 6.57 Å, none at 6.76 Å and none at 7.33 Å", "energy_meV_per_magnetic_atom": -0.2}, {"order": "spins opposed in all of the Ce–Ce pairs at 6.57 Å, all at 6.76 Å and none at 7.33 Å", "energy_meV_per_magnetic_atom": -0.2}, {"order": "spins opposed in none of the Ce–Ce pairs at 6.57 Å, half at 6.76 Å and none at 7.33 Å", "energy_meV_per_magnetic_atom": 0.0}, {"order": "parallel spins", "energy_meV_per_magnetic_atom": 0}]}, "ground_state": {"method": "r²SCAN+U", "program": "dft", "energy_above_hull_meV_per_atom": 62}, "notes_on_the_results": {"notes": ["By their coarse meshes of k-points, the list's energies can be several meV off.", "The lowest orders that were compared lie within 1 meV per magnetic atom of each other, so in this method the crystal would order only below about 10 K, if at all, unless other pairs of spins couple more strongly.", "The magnetic order is undecided, since the lowest states are too close to rank with confidence. One of them has opposed spins and no net moment, and the values are for another.", "This is the lowest state found from nine collinear starts. The list's distances and energies, per Ce, are from rougher runs with fewer k-points, on the structure relaxed from parallel spins. With the full k-points, and relaxed only where that promised a gain, the best other state lies within 0.1 meV per Ce of it. The list leaves out further states, from 0.0 up."]}}